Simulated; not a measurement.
{"formula": "BaCrF4", "space_group": "I4/mcm", "property": "surface energy and band edges", "of": {"face": "(0 0 1)", "termination": "half a plane of Cr, with 2 F at 1.37 Å beneath it as cut"}, "method": {"name": "r²SCAN+U (U = 1 eV on Cr) on a slab, with HSE06 for the band edges that are marked so", "program": "dft", "known_error": "Magnets with a gap are untested, and on ten faces of other crystals ionisation energies were on average 0.8 eV too low in r²SCAN and 0.4 eV off in HSE06, and up to 1.7 and 1.1 too low. No slab in those tests had a U."}, "notes": ["The slab was started in the crystal's magnetic order, and no other was tried at the face.", "The moments are sizes, for each element's outermost atoms, however deep those lie. Each is within a sphere whose radius is about 0.4 of its atom's shortest bond, so a change in that bond at the face changes the value by that alone.", "The cut leaves half of one plane on each side, and a face that ends in a whole plane can have very different values.", "The cut breaks 11.1 Cr–F (1.96 Å) bonds per nm², for the two new faces together.", "The slab is bare and stoichiometric. A learned potential (PET-OMat) chose its cut and starting positions, from which r²SCAN+U relaxed it, with its middle held. A reconstruction may have been missed.", "The remaining notes are on the crystal's structure and ground state.", "In our tests on five chlorides and bromides, the gap in r²SCAN with a U was up to 1.5 eV too narrow. We have tested no fluoride, whose gap may be several eV too narrow.", "r²SCAN+U can choose the wrong magnetic order, or give one to a crystal that really has none."], "caution": "Some of these results are doubtful; see the notes after them.", "structure": {"cell": {"a": 6.016, "c": 11.216}, "sites": [["Ba", "4a", 0, 0, 0.25], ["Cr", "4d", 0, 0.5, 0], ["F", "16l", 0.1654, 0.6654, 0.122]], "relaxed_in": "r²SCAN+U (U = 1 eV on Cr)", "starting_structure": "a guess, made by putting other elements into another crystal's structure, and relaxing or resizing it with learned potentials", "slab": {"atoms": 36, "thickness_A": 16.8, "surface_cell": {"a": 6.02, "b": 6.02, "gamma": 90.0}}}, "values": {"surface_energy_J_per_m2": 0.45, "ionisation_energy_eV": 5.66, "electron_affinity_eV": 2.47, "ionisation_energy_hse06_eV": 6.44, "electron_affinity_hse06_eV": 2.16, "gap_at_face_eV": 3.19, "tensile_surface_stress_averaged_over_directions_N_per_m": -1.4, "outer_atoms_move_out_from_slab_middle_A": {"Cr": -0.96}, "moment_within_spheres_of_topmost_atoms_μB": {"Cr": 2.96}, "their_moment_within_spheres_in_the_crystal_μB": {"Cr": 3.04}}, "ground_state": {"method": "r²SCAN+U", "program": "dft", "energy_above_hull_meV_per_atom": 50, "magnetic_order": "ferromagnetic", "kind_of_order_is_decided_in_this_method": false}, "notes_on_the_results": {"notes": ["Relaxing forms new Cr–F bonds of 1.94 Å in place of severed ones.", "In HSE06 the crystal and the slab may have their open shells in different states, so its band edges are less sure.", "In the slab's middle, the orbitals that have a U started from the crystal's own filling. Near its faces they went on from a thinner slab's, which had started from that too. The free atoms were slightly shaken. Some or all of the outer Cr ions ended in another filling than the crystal's. The outer ions' other fillings weren't searched, and one may lie lower.", "The remaining notes are on the crystal's structure and ground state.", "The lowest calculated mixture of competing phases rests on the fitted energy of Cr, with which that metal's compounds are usually off by 0.1 eV for each of its atoms, and seldom by over 0.3. Alloys and other metal-rich compounds of Cr are left out in r²SCAN+U, and one of them might lower the mixture.", "The magnetic order is undecided, since the lowest states are too close to rank with confidence.", "The gap depends on the order: in r²SCAN+U and on the same k-points, another state, with opposed spins and no net moment, has a gap that is 0.21 eV wider."]}, "run_times": {"this_property": ["The learned potential PET-OMat, first guess at the structure, which DFT may not use (12 atoms): 9 s on 4 vCPUs (AMD EPYC).", "The learned potential PET-OMat, screening and relaxations of candidate slabs, 3 runs (at most 96 atoms): from 48 s (1 face) to 7.2 min (12 faces) on 16 vCPUs (AMD EPYC), summing to 9.3 min.", "r²SCAN+U relaxation in a fixed cell, 12 runs (spin-polarised): from 24 s (12 atoms, 60 k-points, 4 steps) to 6.7 min (72 atoms, 6 k-points, cell with vacuum, 6 steps) on 16 vCPUs (Intel Xeon), summing to 21 min.", "r²SCAN+U single point, 5 runs (spin-polarised): from 21 s (12 atoms, 64 k-points) to 60 s (24 atoms, 4 k-points, cell with vacuum) on 4 vCPUs (Intel Xeon), summing to 3.4 min.", "r²SCAN+U single point, 12 runs (spin-polarised): from 20 s (24 atoms, 30 k-points) to 3.4 min (72 atoms, 8 k-points, cell with vacuum) on 16 vCPUs, summing to 15 min.", "r²SCAN+U single point with band energies, 4 runs (spin-polarised, cell with vacuum): from 3.5 min (36 atoms, 16 k-points, bands at 20 k-points) to 6.2 min (72 atoms, 6 k-points, bands at 17 k-points) on 16 vCPUs (Intel Xeon), summing to 19 min.", "r²SCAN+U single point with band energies, 2 runs (12 atoms, bands at 1 k-point, spin-polarised): 13 s (3×3×3 k-mesh) and 15 s (32 k-points) on 4 vCPUs (Intel Xeon).", "HSE06 single point with band energies (12 atoms, 3×3×3 k-mesh, bands at 3 k-points, spin-polarised): 22 s on 16 vCPUs (Intel Xeon).", "HSE06 single point, 4 runs (4 k-points, spin-polarised, cell with vacuum): from 10 min (24 atoms) to 2.2 h (48 atoms) on 16 vCPUs (Intel Xeon), summing to 4.0 h.", "Together these used 81 vCPU-hours.", "These runs were for 4 cuts of its faces together."]}}